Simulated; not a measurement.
{"formula": "PmTh2Pd", "space_group": "Cmcm", "property": "pair of antisites", "of": {"defect": "Pm and Th on each other's sites", "charge": 0}, "method": {"name": "r²SCAN supercell, relaxed in a fixed cell", "program": "our DFT code", "known_error": "It wasn't checked against measurement; in our tests larger cells changed it by up to 0.52 eV, and may change it by more where the two atoms aren't neighbours or leave their sites."}, "notes": ["Two nearby atoms of unlike elements, from among Pd, Pm and Th, were exchanged in a supercell of 48 atoms that repeats every 11.2 Å, and all atoms were relaxed in the fixed cell.", "The values leave out spin–orbit coupling.", "The remaining notes are on the crystal's structure and ground state.", "Pm is calculated as trivalent, with its 4f electrons held in the core, so their moment and levels are left out. Its PAW file is pslibrary's, regenerated with an added f projector that was set by agreement with VASP.", "The ground state's values with spin–orbit coupling are our DFT code's without it, plus the changes that VASP finds in r²SCAN, since our DFT code can't add it with our PAW files that hold 4f electrons in the core."], "structure": {"cell": {"a": 3.744, "b": 11.933, "c": 10.335}, "sites": [["Pm", "4c", 0, 0.0825, 0.25], ["Th", "8f", 0, 0.3645, 0.0504], ["Pd", "4c", 0, 0.7884, 0.25]], "relaxed_in": "r²SCAN", "starting_structure": "a calculated one from the Alexandria database"}, "values": {"energy_to_exchange_two_nearby_atoms_eV": 0.02}, "ground_state": {"method": "r²SCAN", "program": "our DFT code", "energy_above_hull_meV_per_atom": 36, "magnetic_order_without_4f_moments": "none"}, "notes_on_the_results": {"notes": ["The cheapest pair that stays exchanged is Pm–Th (3.95 Å), whose exchange takes 0.02 eV.", "The mean distance to the atoms that were nearest to each site goes from 3.09 to 3.03 Å with Th on Pm's site (2 Pd) and from 2.93 to 2.98 Å with Pm on Th's site (2 Pd).", "A learned potential (PET-OMat) gave DFT its first guesses, and found no other low minimum by pushing the atoms around this pair, leaving aside any in which it goes back. Also relaxed: Pm–Th (3.81 Å), 0.02 eV higher; Pm–Th (3.68 Å), 0.04 eV higher; Pd–Th (3.60 Å), 3.33 eV higher. Pd–Th (2.93 Å) and Pd–Pm (3.09 Å) don't count, since on relaxing one of the two atoms goes back to its own site. A further pair was relaxed only with that potential, which puts Pd–Pm (3.51 Å) higher, though it can misrank them."]}, "run_times": {"this_property": ["The learned potential PET-OMat, relaxations of a supercell with an antisite pair, 2 runs (48 atoms): 28 s (6 defect positions) and 36 s (1 defect position) on 16 vCPUs (AMD EPYC).", "Our DFT code, r²SCAN relaxation in a fixed cell, 8 runs (48 atoms, 16 k-points): from 50 s (5 steps) to 6.1 min (13 steps) on 16 vCPUs, summing to 22 min.", "Our DFT code, r²SCAN single point, 17 runs: from 9 s (8 atoms, 750 k-points) to 17 min (48 atoms, 5×5×5 k-mesh) on 16 vCPUs, summing to 79 min.", "Our DFT code, r²SCAN single point (8 atoms, 96 k-points): 26 s on 4 vCPUs (Intel Xeon).", "Together these used 27 vCPU-hours.", "Its runs, timed or not, include those on the perfect crystal."]}}